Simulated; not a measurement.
{"formula": "La2Ga3Ge", "space_group": "P-6m2", "property": "orbital make-up of the electronic states", "method": {"name": "r²SCAN, with Löwdin's projections of the states", "program": "our DFT code", "known_error": "In our tests on 61 crystals, our DFT code and VASP agreed within 0.05 eV on a centre and 1 point on a share nine times in ten, but another choice of orbitals often changes a share by 10 to 60% of itself, and typically moves a centre by 0.1 eV, or by 0.3 for an early metal's d and 0.7 for a metal's p."}, "notes": ["Our DFT code projects the states on free atoms' orbitals, made orthogonal by Löwdin's method, and our own script averages over energy, so counts and shares are approximate.", "A shell's centre is the mean energy of the middle 80% of its filled states, over all its element's atoms, and its marks are the means around their 10% and 90% points. Its count includes its share of the bonds, so a formally empty shell has one too.", "Energies are from the Fermi level, and states are counted down to −12 eV, or −17 for La 5d, Ga 4s, Ga 4p, Ge 4s and Ge 4p. A shell may have gaps between its marks, so its centre is a mean and needn't be a level. Weight in a distant band can pull a mark far out, and the centre too.", "Densities of states are of both spins, and are converged to about 5%, except beside narrow peaks and in dips. Those at the Fermi level are averaged over about 0.1 eV, so beside a steep edge they take in its tail.", "The rest of the states lies in shells that aren't named, such as most elements' outer s, or in no orbital, as between the atoms. Most metals' empty p shells aren't projected on, so their neighbours' counts and shares take in part of that weight.", "The d shell of La is wide enough to take in part of the neighbours' states, so its weight in the filled states and at the Fermi level can be too high.", "The f shell of La is empty in the free atom, so its count is mixed in from other states, and its weight in the filled states and at the Fermi level depends much on the projection."], "values": {"filled_shells": {"La 5d": {"electrons_per_atom": 2.1, "centre_eV": -1.85, "lower_mark_eV": -7.0, "upper_mark_eV": -0.2}, "La 4f": {"electrons_per_atom": 0.1, "centre_eV": -1.59, "lower_mark_eV": -5.2, "upper_mark_eV": -0.2}, "Ga 4s": {"electrons_per_atom": 1.0, "centre_eV": -6.82, "lower_mark_eV": -9.5, "upper_mark_eV": -3.4}, "Ga 4p": {"electrons_per_atom": 2.2, "centre_eV": -2.57, "lower_mark_eV": -7.4, "upper_mark_eV": -0.6}, "Ge 4s": {"electrons_per_atom": 1.2, "centre_eV": -9.14, "lower_mark_eV": -10.5, "upper_mark_eV": -4.7}, "Ge 4p": {"electrons_per_atom": 2.8, "centre_eV": -3.13, "lower_mark_eV": -6.8, "upper_mark_eV": -1.3}}, "states_at_the_fermi_level_per_eV_per_atom": 0.41, "mean_states_per_eV_per_atom_in_ranges_from_the_fermi_level": {"−1.5 to 0 eV": 0.6, "−0.3 to 0 eV": 0.48, "0 to 0.3 eV": 0.36, "0 to 1.5 eV": 0.47}, "shares_at_the_fermi_level_percent": {"La 5d": 59, "Ga 4p": 19, "Ge 4p": 8, "La 4f": 6, "Ga 4s": 3, "Ge 4s": 2, "the rest": 3}, "states_at_the_fermi_level_per_eV_per_atom_of_its_element": {"La 5d": 0.73, "La 4f": 0.072, "Ga 4s": 0.027, "Ga 4p": 0.15, "Ge 4s": 0.053, "Ge 4p": 0.19}}, "structure": {"cell": {"a": 4.273, "c": 8.933}, "sites": [["La", "2g", 0, 0, 0.2494], ["Ga", "1c", "1/3", "2/3", 0], ["Ga", "1d", "1/3", "2/3", 0.5], ["Ga", "1e", "2/3", "1/3", 0], ["Ge", "1f", "2/3", "1/3", 0.5]], "relaxed_in": "r²SCAN", "starting_structure": "a calculated one, made by putting other elements into a structure from the Materials Project or the Crystallography Open Database and relaxing it with the learned potential PET-OMat"}, "ground_state": {"method": "r²SCAN", "program": "our DFT code", "energy_above_hull_meV_per_atom": 15, "magnetic_order": "none"}, "notes_on_the_results": {"notes": ["Within 1.5 eV of the Fermi level the density of states, per eV and atom and averaged over about 0.1 eV, is highest (1.05) at −0.70 eV. It stays above half of that from −0.88 to −0.43 eV. Within 1.5 eV of the Fermi level it is lowest (0.11) at +0.60 eV.", "The remaining notes are on the crystal's structure and ground state.", "The crystal lies 15 meV per atom above another structure of this formula, one from Alexandria in space group Pmm2."]}, "run_times": {"this_property": ["Our DFT code, r²SCAN single point with density of states (6 atoms, 400 k-points, 2,592-point k-mesh for the density of states): 58 s on 4 vCPUs (AMD EPYC)."]}}